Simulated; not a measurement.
{"formula": "CsNa2CrO4", "space_group": "I-42m", "property": "orbital make-up of the electronic states", "method": {"name": "r²SCAN+U (U = 1 eV on Cr), with Löwdin's projections of the states", "program": "our DFT code", "known_error": "In our tests on eleven compounds of Cr to Ni, VASP's U, which acts on other orbitals than our DFT code's, gave the d states 1 to 9 points more of the valence edge, in one made the lowest empty state another band's, and moved the d states' centre up by up to 0.4 eV and the anion's p down by up to 0.6 in the five where those were compared, while another choice of orbitals often changes a share by 10 to 60% of itself."}, "notes": ["Our DFT code projects the states on free atoms' orbitals, made orthogonal by Löwdin's method, and our own script averages over energy, so counts and shares are approximate.", "A shell's centre is the mean energy of the middle 80% of its filled states, over all its element's atoms, and its marks are the means around their 10% and 90% points. Its count includes its share of the bonds, so a formally empty shell has one too.", "What a shell has below the lowest energy that is counted, as in the 2s bands of N, O and F, is left out, so its count can be short.", "Energies are from the valence-band top, and states are counted down to −12 eV, or −17 for Cs 5p. A shell may have gaps between its marks, so its centre is a mean and needn't be a level. Weight in a distant band can pull a mark far out, and the centre too.", "The U lowers the filled states of the shell that it acts on and raises the empty ones, so these figures depend on its size.", "The shares of the highest filled and the lowest empty state are means over any states that are degenerate with them. Those within 0.3 eV can differ, since a flatter band nearby can outweigh that state.", "The rest of the states lies in shells that aren't named, such as most elements' outer s, or in no orbital, as between the atoms. Most metals' empty p shells aren't projected on, so their neighbours' counts and shares take in part of that weight.", "The empty d shell of Cs isn't projected on, so the other atoms' shares take in part of that weight.", "These states are calculated without spin–orbit coupling, which would split Cs 5p.", "The remaining notes are on the crystal's structure and ground state.", "r²SCAN+U can choose the wrong magnetic order, or give one to a crystal that really has none."], "caution": "The crystal's structure or ground state is in some doubt; see the notes after the results.", "values": {"filled_shells": {"Cs 5p": {"electrons_per_atom": 5.9, "centre_eV": -8.66, "lower_mark_eV": -8.8, "upper_mark_eV": -7.4}, "Cr 3d": {"electrons_per_atom": 4.0, "centre_eV": -4.82, "lower_mark_eV": -5.5, "upper_mark_eV": -1.6}, "O 2p": {"electrons_per_atom": 5.0, "centre_eV": -3.78, "lower_mark_eV": -5.2, "upper_mark_eV": -2.4}}, "shares_within_0.3_eV_of_the_valence_band_top_percent": {"Cr 3d": 47, "O 2p": 45, "the rest": 9}, "shares_within_0.3_eV_of_the_conduction_band_bottom_percent": {"Cr 3d": 54, "O 2p": 38, "the rest": 8}, "shares_of_the_highest_filled_state_percent": {"O 2p": 49, "Cr 3d": 47, "the rest": 4}, "shares_of_the_lowest_empty_state_percent": {"Cr 3d": 54, "O 2p": 34, "the rest": 11}}, "structure": {"cell": {"a": 5.855, "c": 7.715}, "sites": [["Cs", "2a", 0, 0, 0], ["Na", "4d", 0, 0.5, 0.25], ["Cr", "2b", 0, 0, 0.5], ["O", "8i", 0.165, 0.165, 0.3674]], "relaxed_in": "r²SCAN+U (U = 1 eV on Cr)", "starting_structure": "a calculated one from the Alexandria database"}, "ground_state": {"method": "r²SCAN+U", "program": "our DFT code", "energy_above_hull_meV_per_atom": 27, "magnetic_order": "antiferromagnetic"}, "notes_on_the_results": {"notes": ["The highest energy at which Cs 5p holds most of the states is −8.45 eV, and the next band begins 2.70 eV above that.", "The remaining notes are on the crystal's structure and ground state.", "The electrons with a U may settle in several states, and this is the lowest that a search found in this cell.", "In our tests on oxides of tetravalent or pentavalent Cr, so narrow a gap in r²SCAN with a U was typically a quarter of HSE06's. So it may be several times too narrow, though the only one that we could set against measurement was too wide."]}, "run_times": {"this_property": ["Our DFT code, r²SCAN+U single point with density of states (16 atoms, 100 k-points, 700-point k-mesh for the density of states, spin-polarised): 28 s on 16 vCPUs (AMD EPYC)."]}}